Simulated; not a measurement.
{"formula": "TiFeSb", "space_group": "F-43m", "property": "Mössbauer parameters", "of": {"nucleus": "121Sb"}, "method": {"name": "r²SCAN", "program": "dft", "known_error": "In our tests its isomer shifts missed 16 measured ones by 0.5 mm/s on average, and its quadrupole couplings missed 83 measured ones of various elements, three of them Sb's, by 10% in the median."}, "notes": ["The parameters are for atoms at rest.", "The hyperfine field rests on the calculated magnetic order, leaves out its orbital and dipolar parts, and isn't given as a value. At Sb in Pd₂MnSb it was 15% too large (Phys. Rev. C 13, OSTI 7362589).", "The isomer shift is against InSb, from the density at the nucleus by a straight line that is fitted to measured shifts. In our tests that line put InSb itself at +0.47 mm/s, and not at zero. How well it ranks similar crystals hasn't been tested.", "The values leave out spin–orbit coupling.", "The remaining notes are on the crystal's structure and ground state.", "r²SCAN puts the magnetic metals Cr, Fe and Co too low in energy beside many of their compounds, so one that has been made can seem unstable, most of all where that element is among its competing phases.", "r²SCAN can give a metal moments that are too large, or that the real one lacks, and can choose the wrong order."], "structure": {"cell": {"a": 5.997}, "sites": [["Ti", "4a", 0, 0, 0], ["Fe", "4c", 0.25, 0.25, 0.25], ["Sb", "4b", 0.5, 0.5, 0.5]], "relaxed_in": "r²SCAN", "starting_structure": "a calculated one from the Materials Project"}, "values": {"sites": {"Sb": {"isomer_shift_mm_per_s": 2.77, "quadrupole_coupling_mm_per_s": 0, "contact_hyperfine_field_T": null}}}, "ground_state": {"method": "r²SCAN", "program": "dft", "energy_above_hull_meV_per_atom": 22, "magnetic_order": "ferrimagnetic"}, "notes_on_the_results": {"notes": ["At Sb the calculation gives a contact hyperfine field of +15.2 T, counted as positive along the crystal's net spin moment.", "By Löwdin's projections, Sb's valence shell holds 1.56 s and 3.95 p electrons. These counts move charge from anions to cations, so they compare only between sites with like neighbours, and to about 0.03 electron. In a few test crystals an s electron was worth about −19 mm/s of shift, and a p electron +1."]}, "run_times": {"this_property": ["r²SCAN single point with electric field gradients (3 atoms, 26×26×26 k-mesh, spin-polarised): 22 s on 16 vCPUs (AMD EPYC).", "r²SCAN single point with electric field gradients (3 atoms, 19×19×19 k-mesh, spin-polarised): 45 s on 4 vCPUs (AMD EPYC).", "r²SCAN single point (3 atoms, 16×16×16 k-mesh, spin-polarised): 23 s on 4 vCPUs (AMD EPYC).", "Together these used 10 vCPU-minutes."]}}